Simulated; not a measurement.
{"formula": "Mn2Ga5", "space_group": "P4/mbm", "property": "magnetic ground state among collinear orders", "method": {"name": "r²SCAN", "program": "dft", "known_error": "On metals of V to Ni other than oxides and halides in our tests, it told rightly whether a magnet has a net moment or is an antiferromagnet in 82 of 96, made strong magnets' net moments 14% too large on average, and gave moments to 13 of 22 that have no magnetic order."}, "notes": ["The moments are spins alone, and a site's is that within a sphere whose radius is about 0.4 of its atom's shortest bond.", "A label such as Ga1 counts that element's sites, in the structure's order.", "The polarisation is averaged over about 0.1 eV.", "Moments that are too large can reverse the polarisation's sign, as they do in iron.", "In our tests r²SCAN made most magnetic metals' net moments too large, a few by over half. A weak moment can be several times too large, and even a large one may not be real."], "caution": "Some of these results are doubtful; see the notes after them.", "structure": {"cell": {"a": 8.781, "c": 2.696}, "sites": [["Mn", "4g", 0.1793, 0.6793, 0], ["Ga", "2c", 0, 0.5, 0.5], ["Ga", "8j", 0.0639, 0.2064, 0.5]], "relaxed_in": "r²SCAN", "starting_structure": "a measured one from the Crystallography Open Database"}, "values": {"magnetic_order": "ferromagnetic", "kind_of_order_is_decided_in_this_method": false, "net_moment_μB_per_formula_unit": 5.13, "magnetisation_T": 0.58, "site_moments_μB": {"Mn": 2.87, "Ga1": -0.08, "Ga2": -0.09}, "spin_polarisation_at_fermi_level_percent": 27, "list_of_orders": [{"order": "parallel spins", "energy_meV_per_magnetic_atom": 0}, {"order": "spins opposed in none of the Mn–Mn pairs at 2.70 Å, none at 4.45 Å, half at 4.56 Å and all at 6.45 Å", "energy_meV_per_magnetic_atom": 16.9}, {"order": "spins opposed in none of the Mn–Mn pairs at 2.70 Å, all at 4.45 Å, half at 4.56 Å and none at 6.45 Å", "energy_meV_per_magnetic_atom": 65}, {"order": "spins opposed in none of the Mn–Mn pairs at 2.70 Å, all at 4.45 Å, half at 4.56 Å and all at 6.45 Å", "energy_meV_per_magnetic_atom": 65}, {"order": "spins opposed in all of the Mn–Mn pairs at 2.70 Å, none at 4.45 Å, all at 4.56 Å and none at 6.45 Å", "energy_meV_per_magnetic_atom": 82}]}, "measured": ["Measured: ordered moment 1.777 μB (for Mn, neutron diffraction).", "Measured: saturation moment per atom 0.3871 μB (magnetisation measurement)."], "ground_state": {"method": "r²SCAN", "program": "dft", "energy_above_hull_meV_per_atom": 18}, "notes_on_the_results": {"notes": ["By their coarse meshes of k-points, the list's energies can be several meV off.", "The magnetic order is undecided, since the lowest states are too close to rank with confidence. One of them has opposed spins and no net moment, and the values are for another.", "This is the lowest state found from 12 collinear starts. The list's distances and energies, per Mn, are from rougher runs with fewer k-points, on the structure relaxed from parallel spins. With the two compared states relaxed and with the full k-points, the best other state lies 0.8 meV per Mn higher. The list leaves out further states, from +93 up."]}}